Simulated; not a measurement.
{"series": "Permittivity and gap: rock-salt CaO with 4 M for Ca in 16 formula units, with its cations in a quasi-random order, stress-free", "what_changes": "M", "about": "These values are gathered from the members' own records, and the series may have further members that aren't given here. A pair of members is compared in the methods that have both. The methods disagree on it if two put it in opposite orders, each by more than any stated margin, and it's otherwise too close to tell if one is within that margin. Signs are counted likewise. A percentage is null where the mean size is within the margin. Agreement between methods doesn't show that they're right.", "quantities": [{"quantity": "1000 over the mean static permittivity", "methods_and_checks": ["DFT in VASP at 0 K, in small ordered cells, from structures that the learned potential PET-MAD proposed. Each functional has its own relaxations. Of the checks against measurements that bear on such cells, r²SCAN+rVV10 passed 2 and missed 1, as the members' records say. It missed the check of changes with doping and alloying. A doped cell is one arrangement in one shape of cell, either of which can decide the sign of a change."], "members": [{"member": "Ba", "note": "As the cell repeats, its added Ba atoms form endless rows of sites under 4 Å apart. By formal charges, its ions' shifts give a polarisation in µC/cm² of 9.4 in r²SCAN+rVV10, 11.4 in PBEsol and 12.8 in the LDA.", "r²SCAN+rVV10": 42.1, "PBEsol": 38.8, "LDA": 43.8}, {"member": "Be", "note": "As the cell repeats, its added Be atoms form endless rows of sites under 4 Å apart. By formal charges, its ions' shifts give a polarisation in µC/cm² of 15.4 in r²SCAN+rVV10, 15.3 in PBEsol and 15.6 in the LDA.", "r²SCAN+rVV10": 92.3, "PBEsol": 85.7, "LDA": 90.2}, {"member": "Mg", "note": "By formal charges, its ions' shifts give a polarisation in µC/cm² of 3.1 in r²SCAN+rVV10, 2.2 in PBEsol and 1.8 in the LDA. Its own record lists a doubt.", "r²SCAN+rVV10": 57.1, "PBEsol": 47.7, "LDA": 46.4}, {"member": "Sr", "r²SCAN+rVV10": 61.1, "PBEsol": 53.6, "LDA": 56.7}, {"member": "Zn", "note": "By formal charges, its ions' shifts give a polarisation in µC/cm² of 6.7 in r²SCAN+rVV10, 10.3 in PBEsol and 7.1 in the LDA. Its own record lists a doubt.", "r²SCAN+rVV10": 34.2, "PBEsol": 38.4, "LDA": 32.0}], "agreement": {"margin": 0.7, "all methods": {"on_each_member's_sign": {"agree": 5, "disagree": 0}, "on_each_pair's_order": {"agree": 9, "disagree": 0, "too_close_to_tell": 1}}, "PBEsol against r²SCAN+rVV10": {"on_each_member's_sign": {"agree": 5, "disagree": 0}, "on_each_pair's_order": {"agree": 9, "disagree": 0, "too_close_to_tell": 1}, "mean_difference": -4.52, "mean_absolute_difference_as_percent_of_the_mean_size": 10.8, "mean_absolute_difference_in_changes_between_members_as_percent_of_their_mean_size": 23.2}, "LDA against r²SCAN+rVV10": {"on_each_member's_sign": {"agree": 5, "disagree": 0}, "on_each_pair's_order": {"agree": 10, "disagree": 0}, "mean_difference": -3.54, "mean_absolute_difference_as_percent_of_the_mean_size": 7.4, "mean_absolute_difference_in_changes_between_members_as_percent_of_their_mean_size": 20.0}}}, {"quantity": "the permittivity between fields of ±1 MV/cm along the most polarisable axis", "methods_and_checks": ["DFT in VASP at 0 K, in small ordered cells, from structures that the learned potential PET-MAD proposed. Each functional has its own relaxations. For such cells it has no check against measurements. A doped cell is one arrangement in one shape of cell, either of which can decide the sign of a change."], "members": [{"member": "Ba", "note": "As the cell repeats, its added Ba atoms form endless rows of sites under 4 Å apart.", "r²SCAN+rVV10": 24.9, "PBEsol": 27.2, "LDA": 23.7}, {"member": "Be", "note": "As the cell repeats, its added Be atoms form endless rows of sites under 4 Å apart.", "r²SCAN+rVV10": 11.2, "PBEsol": 12.2, "LDA": 11.5}, {"member": "Mg", "note": "The field switches it in PBEsol and the LDA. Its own record lists a doubt.", "r²SCAN+rVV10": 20.8, "PBEsol": 48.6, "LDA": 44.8}, {"member": "Sr", "r²SCAN+rVV10": 16.6, "PBEsol": 19.0, "LDA": 17.8}, {"member": "Zn", "note": "Its own record lists a doubt.", "PBEsol": 34.4, "LDA": 34.3}]}, {"quantity": "the gap, in eV", "methods_and_checks": ["DFT in VASP at 0 K, in small ordered cells, from structures that the learned potential PET-MAD proposed. Each functional has its own relaxations, but for the hybrids and any G₀W₀, which are on the r²SCAN+rVV10 structures. Of the checks against measurements that bear on such cells, HSE06 passed 1 and missed none, as the members' records say. A doped cell is one arrangement in one shape of cell, either of which can decide the sign of a change."], "members": [{"member": "Ba", "note": "As the cell repeats, its added Ba atoms form endless rows of sites under 4 Å apart.", "r²SCAN+rVV10": 3.2, "PBEsol": 2.73, "LDA": 2.67, "HSE06": 4.28, "dielectric-dependent hybrid": 4.98}, {"member": "Be", "note": "As the cell repeats, its added Be atoms form endless rows of sites under 4 Å apart.", "r²SCAN+rVV10": 4.66, "PBEsol": 4.07, "LDA": 4.18, "HSE06": 5.71, "dielectric-dependent hybrid": 6.75}, {"member": "Mg", "note": "Its own record lists a doubt.", "r²SCAN+rVV10": 4.53, "PBEsol": 3.91, "LDA": 3.81, "HSE06": 5.73, "dielectric-dependent hybrid": 6.62}, {"member": "Sr", "r²SCAN+rVV10": 3.94, "PBEsol": 3.34, "LDA": 3.21, "HSE06": 5.1, "dielectric-dependent hybrid": 5.92}, {"member": "Zn", "note": "Its own record lists a doubt.", "r²SCAN+rVV10": 3.63, "PBEsol": 2.98, "LDA": 3.2, "HSE06": 4.69, "dielectric-dependent hybrid": 5.29}], "agreement": {"margin": 0.02, "all methods": {"on_each_member's_sign": {"agree": 5, "disagree": 0}, "on_each_pair's_order": {"agree": 8, "disagree": 0, "too_close_to_tell": 2}}, "PBEsol against r²SCAN+rVV10": {"on_each_member's_sign": {"agree": 5, "disagree": 0}, "on_each_pair's_order": {"agree": 10, "disagree": 0}, "mean_difference": -0.586, "mean_absolute_difference_as_percent_of_the_mean_size": 14.7, "mean_absolute_difference_in_changes_between_members_as_percent_of_their_mean_size": 10.2}, "LDA against r²SCAN+rVV10": {"on_each_member's_sign": {"agree": 5, "disagree": 0}, "on_each_pair's_order": {"agree": 9, "disagree": 0, "too_close_to_tell": 1}, "mean_difference": -0.578, "mean_absolute_difference_as_percent_of_the_mean_size": 14.5, "mean_absolute_difference_in_changes_between_members_as_percent_of_their_mean_size": 22.0}, "HSE06 against r²SCAN+rVV10": {"on_each_member's_sign": {"agree": 5, "disagree": 0}, "on_each_pair's_order": {"agree": 9, "disagree": 0, "too_close_to_tell": 1}, "mean_difference": 1.11, "mean_absolute_difference_as_percent_of_the_mean_size": 27.8, "mean_absolute_difference_in_changes_between_members_as_percent_of_their_mean_size": 10.5}, "dielectric-dependent hybrid against r²SCAN+rVV10": {"on_each_member's_sign": {"agree": 5, "disagree": 0}, "on_each_pair's_order": {"agree": 10, "disagree": 0}, "mean_difference": 1.92, "mean_absolute_difference_as_percent_of_the_mean_size": 48.1, "mean_absolute_difference_in_changes_between_members_as_percent_of_their_mean_size": 30.6}}}]}